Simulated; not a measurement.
{"formula": "Ni(BF4)2", "space_group": "C2/c", "property": "lattice thermal conductivity", "of": {"temperature_K": 600}, "method": {"name": "the phonons' Boltzmann equation with three-phonon, four-phonon and isotope scattering but none by spins, and wave-like tunnelling between branches, on forces from r²SCAN+U+rVV10", "program": "The DFT code, phono3py 4.13 and FourPhonon 1.3, with our own scripts for the force constants", "known_error": "In our tests near 300 K, some in PBEsol, crystals that were too anharmonic for this method or had imaginary modes came out at 0.3 to 4 times the measured value."}, "notes": ["The crystal is taken as perfectly ordered, and any mixing of its elements on one kind of site, as in a solid solution, would usually lower the conductivity, and greatly if their masses differ widely.", "The forces are those of the ferromagnetic state that was calculated, at 0 K. Heat that the spins carry is left out, and so is their scattering of phonons. That scattering would lower the lattice's part, above all where the spins are disordered. In our test at 300 K, MnF₂, MnO and MnTe, and NiO and Fe₂O₃ with a U, came out at 0.7 to 1.4 times their measured conductivities, but Cr₂O₃ at 3.4 times.", "An element's sites are numbered in the order in which the structure lists them.", "Wavevectors q are in the reciprocal axes of the conventional cell.", "The remaining notes are on the crystal's structure and ground state.", "In our tests on five chlorides and bromides, the gap in r²SCAN with a U was up to 1.5 eV too narrow. We have tested no fluoride, whose gap may be several eV too narrow.", "r²SCAN+U+rVV10 can choose the wrong magnetic order, or give one to a crystal that really has none."], "caution": "Some of these results are doubtful; see the notes after them.", "values": {"conductivity_W_per_m_K": null}, "structure": {"cell": {"a": 11.914, "b": 6.277, "c": 8.919, "beta": 130.27}, "sites": [["Ni", "4e", 0, 0.0021, 0.25], ["B", "8f", 0.0944, 0.2526, 0.543], ["F", "8f", 0.051, 0.2352, 0.1449], ["F", "8f", 0.0852, 0.2235, 0.6928], ["F", "8f", 0.1658, 0.0712, 0.5392], ["F", "8f", 0.1591, 0.4375, 0.5639]], "relaxed_in": "r²SCAN+U+rVV10 (U = 2.4 eV on Ni)", "starting_structure": "a calculated one from the Alexandria database"}, "ground_state": {"method": "r²SCAN+U+rVV10", "program": "dft", "energy_above_hull_meV_per_atom": 18, "magnetic_order": "ferromagnetic", "kind_of_order_is_decided_in_this_method": false}, "notes_on_the_results": {"notes": ["The conductivity isn't settled, since the calculation gives its phonons a mean width of 15.4% of their frequencies, counting none as over 100%, which is too wide for the method, whose limit is 8%. That width may be the method's error, since the crystal has stiff bonds, with phonons up to 1327 cm⁻¹, and where such bonds swing, as in a molecular ion, this method can overstate four-phonon scattering. Without four-phonon scattering, whose calculated rates are unsure once they are so high, the mean width would be 5.3%. The fitted force constants give no imaginary phonon.", "Much of the heat would pass by tunnelling between modes, which this method overestimates in a crystal of weakly bound layers, chains or molecules. The solution itself came to 0.85 W/(m K), as a mean over directions. That and the figures below may be far off, and count as no values. In our tests, crystals that were too anharmonic mostly came out at 0.4 to 0.9 times their measured conductivities, but CuI at 4 times. The force constants were fitted to the forces in 70 randomly displaced supercells, with Born charges found by perturbation theory with PBEsol+U, on the crystal as relaxed in that, with a U of 6.2 eV on Ni.", "By direction, the solution came to 0.87 W/(m K) along a, 0.74 along b and 1.26 along c, and its principal values are 0.55, 0.74 and 1.26. The lowest lies 2° from the normal to b and c. The lowest isn't settled, since much of it is tunnelling between modes, which this method overestimates across weakly bound layers or chains. The middle principal value, 0.74, may be too high, since 76% of it is tunnelling between modes, which this method overestimates across weakly bound chains or molecules.", "The heat capacity is 3.13 MJ/(m³ K). In displacements as large as classical thermal motion's, the cubic forces are 21% of the harmonic ones. The strongest bonds set that figure, which says little of a loosely held atom. Over all the modes, most of which carry little heat, the phonons' widths are on average 15.4% of their frequencies, and would be 5.3% without four-phonon scattering. Four-phonon collisions make 39% of the scattering of those that carry the heat.", "Half of the heat is carried by phonons below 45 cm⁻¹, and nine tenths below 1017, in a spectrum that reaches 1327 and whose widest gap runs from 592 to 753. Half is carried by free paths of over 1.6 nm, in modes that hold 1.3% of the heat capacity. Half is carried by phonons that are faster than 2.0 km/s, and half by those that live longer than 0.86 ps. These medians follow whichever modes still carry the heat, so more scattering can raise them.", "By frequency, in steps of 200 cm⁻¹ from zero, the shares of the heat are 70, 12, 2, 0, 4 and 11%, with 1% above 1200. By branch, counted from the lowest at each wavevector, the first 6 carry 19, 21, 20, 3, 1 and 1%, and the other 60 together 35%.", "These are the 8 modes with the largest shares of the heat on this mesh of 350 wavevectors, each with its number of equivalent wavevectors, its frequency, speed and lifetime, and their joint share: branch 3 at q = (1/5, 0, −1/5), ×2, 36 cm⁻¹, 4.6 km/s, 2.7 ps, 3.2%; branch 1 at q = (1/5, 0, −1/5), ×2, 15 cm⁻¹, 2.3 km/s, 11 ps, 3.1%; branch 2 at q = (1/5, 0, 0), ×2, 16 cm⁻¹, 2.7 km/s, 6.6 ps, 2.6%; branch 3 at q = (1/5, 1/7, −1/5), ×4, 40 cm⁻¹, 4.0 km/s, 1.5 ps, 2.4%; branch 3 at q = (0, 1/7, 0), ×2, 18 cm⁻¹, 2.3 km/s, 6.9 ps, 2.1%; branch 3 at q = (0, 0, 1/5), ×2, 33 cm⁻¹, 3.5 km/s, 2.4 ps, 1.5%; branch 2 at q = (1/5, 0, −1/5), ×2, 15 cm⁻¹, 2.1 km/s, 6.0 ps, 1.5%; branch 2 at q = (1/5, 1/7, 0), ×4, 22 cm⁻¹, 2.4 km/s, 2.7 ps, 1.4%. The modes nearest Γ also stand for the longer waves that the mesh misses, so their shares, and those of the lowest frequencies, depend on the mesh. The four-phonon rates are sampled at random, so the lifetime and share of a mode that is scattered mostly that way can be far off.", "It would be 31% higher without four-phonon scattering, 1% higher with one isotope of each element, and the same by relaxation times, which treat every collision as resisting the flow. Tunnelling between modes gives 64% of it, or 0.55 W/(m K), which is left out of the shares of the heat above. Our own correction for the longest sound waves, which phono3py's mesh samples poorly, gives 5% of the conductivity. In grains of 100 nm, whose walls scatter every phonon, it is 0.84 W/(m K), or 99% as much. That includes 0.55 W/(m K) of tunnelling, which was calculated again with the walls' scattering added to the modes' widths. Of the heat in those grains, tunnelling aside, half is carried below 47 cm⁻¹ and nine tenths below 1017, and the lowest three branches carry 58%. Tunnelling isn't calculated again for the mean values without four-phonon scattering and with one isotope of each element, but is held at 0.55 W/(m K).", "By the fitted force constants, the lowest optical mode at Γ is 69 cm⁻¹, with 53% of its kinetic energy on F (19% on F4 and 14% on F3) and 44% on Ni; and the lowest mode of the waves that double the cell, at the zone-boundary point q = (1, 0, 0), is 37 cm⁻¹, moving the atoms mostly along b, with 65% of its kinetic energy on F (17% on F3 and 17% on F4) and 26% on Ni. Under 40 cm⁻¹ the fit can be off by tens of cm⁻¹, and can hide a weak instability. A mode can be low because its atoms are heavy, so these shares needn't show which atom is held most loosely.", "At 600 K its phonons are strongly damped. Heat then also shifts their frequencies, which is left out, and can change the value by a third or more. The widths and the four-phonon share may be too high, and the conductivity too low, since the crystal has stiff bonds, with phonons up to 1327 cm⁻¹, and where such bonds swing, as in a molecular ion, this method can overstate four-phonon scattering.", "A separate calculation of its harmonic spectrum, by frozen waves, found no imaginary mode at its own wavevectors.", "The remaining notes are on the crystal's structure and ground state.", "The magnetic order is undecided, since the lowest states are too close to rank with confidence.", "The gap depends on the order: in r²SCAN+U+rVV10 and on the same k-points, another state, with opposed spins and no net moment, has a gap that is 0.08 eV wider."]}, "run_times": {"this_property": ["Drawing of randomly displaced supercells: 3 s on 4 vCPUs (AMD EPYC).", "r²SCAN+U+rVV10 single point, 74 runs (spin-polarised): from 10 s (66 atoms, 4 k-points) to 99 s (88 atoms, 2×2×2 k-mesh) on 16 vCPUs, summing to 34 min.", "PBEsol+U single point (22 atoms, 45 k-points, spin-polarised): 12 s on 4 vCPUs (AMD EPYC).", "PBEsol+U relaxation, 3 runs (22 atoms, spin-polarised): from 9 s (36 k-points, 2 steps) to 22 s (45 k-points, 12 steps) on 16 vCPUs (AMD EPYC), summing to 46 s.", "PBEsol+U single point with band energies, 2 runs (22 atoms, 120 k-points, spin-polarised): 16 s (bands at 58 k-points) and 22 s (bands at 77 k-points) on 16 vCPUs (AMD EPYC).", "PBEsol+U DFPT permittivity and Born charges with their ground state (22 atoms, 36 k-points, further k-points of its own for the field's response, spin-polarised): 54 s on 16 vCPUs (AMD EPYC).", "phono3py and FourPhonon, phonon Boltzmann transport with three-phonon scattering and randomly sampled four-phonon processes, after a fit of force constants to given forces (22 atoms, 350 three-phonon q-points): 7.5 min on 16 vCPUs (AMD EPYC).", "Together these used 12 vCPU-hours."]}}